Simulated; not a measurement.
{"formula": "Ca3InP3", "space_group": "Pnma", "property": "point defect", "of": {"defect": "In vacancy"}, "method": {"name": "HSE06 supercell at one k-point, with the atoms held where r²SCAN left them after a search in PBEsol, and corrected for its size", "program": "VASP 6.6.1, with our DFT code for the band gap and the permittivities, and pydefect 0.10.1 for the correction", "known_error": "This sort of defect wasn't checked systematically, but donors' levels deeper than 0.1 eV were 0.3 eV from measured ones on average, and anion vacancies' 0.5 eV; it binds localised holes less deeply than our study in r²SCAN, by up to 2 eV in the widest gaps."}, "notes": ["Charges from +3 to −3 were calculated, in a supercell of 84 atoms whose images lie 12.1 Å apart. There, at one mean-value k-point, away from Γ, VASP relaxed 52 defect structures with PBEsol, and then, with r²SCAN, the best at each charge that the defect held. A relaxation stops, often at its first step in the second functional, once it is predicted to gain under 4 meV more in the first or 8 meV in the second, and that gain is counted. One that runs out of steps may have up to 50 meV left. The size correction (after Kumagai and Oba) uses a static permittivity of 16 to 22 by axis.", "At a charge of −1 or above, the vacancy's holes can bond the anions around it in many ways. So further starting structures brought those anions together, or moved one towards the empty site. The most promising new structures, if any, were also relaxed in r²SCAN, and count where it finds them clearly lower. A still lower one isn't ruled out.", "The remaining notes are on the crystal's structure and ground state.", "The gap in r²SCAN is typically 20 to 30% too narrow, by our tests."], "caution": "Some of these results are doubtful; see the notes after them.", "structure": {"cell": {"a": 12.064, "b": 4.145, "c": 13.512}, "sites": [["Ca", "4c", 0.0665, 0.25, 0.1016], ["Ca", "4c", 0.2698, 0.25, 0.2896], ["Ca", "4c", 0.3471, 0.25, 0.0053], ["In", "4c", 0.0508, 0.25, 0.7], ["P", "4c", 0.0511, 0.25, 0.367], ["P", "4c", 0.1028, 0.25, 0.8865], ["P", "4c", 0.2526, 0.25, 0.6287]], "relaxed_in": "r²SCAN", "starting_structure": "a calculated one from the Materials Project"}, "values": {"host_band_gap_eV": 1.68, "stable_charges": [3, 1, -3], "further_charges_may_be_stable": true, "transition_levels": [{"charges": "+3/+1", "above_valence_band_eV": 0.32, "below_conduction_band_eV": 1.36}, {"charges": "+1/-3", "above_valence_band_eV": 0.72, "below_conduction_band_eV": 0.95}]}, "ground_state": {"method": "r²SCAN", "program": "our DFT code", "energy_above_hull_meV_per_atom": 0, "magnetic_order": "none"}, "notes_on_the_results": {"notes": ["VASP then ran HSE06 on seven of the defect's structures and on the perfect cell, with the atoms held. Those are the states that were stable in r²SCAN or might become so, and the hybrid hasn't tested any other charge. The valence-band top is the perfect cell's highest level, moved by r²SCAN's step from its k-point to the true top, and the gap of 1.7 eV is HSE06's by our DFT code.", "As the Fermi level rises through the gap, the defect's charge goes from +3 to +1, then −3. (+3/+1) lies 0.32 eV above the valence-band top and 1.36 eV below the conduction-band bottom. It takes more than one electron at once, and there the charge +2 lies at most 0.32 eV higher (which is what a free hole adds to the charge of +1), so the size of any negative U isn't known. (+1/−3) lies 0.72 eV above the valence-band top and 0.95 eV below the conduction-band bottom. It takes more than one electron at once (negative U), and there the charge 0 lies 0.43 eV higher, −1 lies 0.36 eV higher and −2 lies 0.17 eV higher.", "Counting from the valence-band top, the study from r²SCAN's energies, in the same gap, has (+3/+1) at 0.28 eV; (+1/−2) at 0.65 eV; (−2/−3) at 0.69 eV. That study's energy at a charge of −2 isn't plain r²SCAN's, whose self-interaction tends to spread a carrier. The trapped hole's energy is taken from its orbital, as calculated in the same structure without that carrier.", "At a charge of −3, its 4 nearest P (at first 2.57 to 2.62 Å away) move by up to 0.3 Å outwards. At a charge of +1, one P atom nearby moves 2.8 Å, into the empty site, and then has 3 P at 2.24 to 2.30 Å. At a charge of +3, one P atom nearby moves 2.5 Å, into the empty site, and then has 3 P at 2.24 to 2.26 Å.", "With self-interaction taken out, the study in r²SCAN traps a hole 0.69 eV from the valence-band top, at a charge of −2. Methods can differ by half an eV or more on such a carrier, even on one structure.", "At a charge of +1 and +3 it has in effect become P on In's site beside a vacancy of P. No barrier to that change was calculated, so a plain vacancy may persist, with other levels. Only the nearest neighbours are listed, so longer bonds may be left out."]}, "run_times": {"this_property": ["Our DFT code, r²SCAN single point (28 atoms, 20 k-points): 23 s on 4 vCPUs (Intel Xeon 6975P-C).", "Our DFT code, HSE06 single point with band energies (28 atoms, 12 k-points, bands at 1 k-point): 2.0 min on 32 vCPUs (Intel Xeon).", "Our DFT code, r²SCAN single point with band energies (28 atoms, 32 k-points, bands at 4 k-points): 13 s on 16 vCPUs (Intel Xeon).", "Our DFT code, r²SCAN DFPT Γ-point phonons, permittivity and Born charges with their ground state (28 atoms, 40 k-points, 176-point k-mesh for the density and further k-points of its own for the field's response): 7.5 min on 16 vCPUs (AMD EPYC).", "pydefect, finite-size charge corrections, 73 runs: 1 to 8 s each on 4 vCPUs, summing to 3.0 min.", "Its runs, timed or not, include those on the perfect crystal, and the semilocal search for the defect's structures."]}}